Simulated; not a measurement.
{"formula": "La3ZnO", "space_group": "Imma", "property": "plasma frequency and Fermi velocity", "method": {"name": "r²SCAN+rVV10", "program": "The DFT code and BoltzTraP2 26.3.1", "known_error": "In our tests on 28 metals, its plasma frequencies missed the measured ones by 13% in the median and were mostly too high, most of all in the magnets Fe and FeSn, at 1.7 and 2.6 times the measured."}, "notes": ["BoltzTraP2 interpolated the bands from 2471 irreducible k-points. The sums over the Fermi surface are at 300 K, without spin–orbit coupling. The plasma frequency is Drude's, unscreened. All electrons are taken to have one mean free path λ, which isn't calculated. Correlations that make electrons heavier are left out."], "structure": {"cell": {"a": 7.172, "b": 9.995, "c": 6.932}, "sites": [["La", "4e", 0, 0.25, 0.072], ["La", "8g", 0.25, 0.5342, 0.25], ["Zn", "4e", 0, 0.25, 0.513], ["O", "4a", 0, 0, 0]], "relaxed_in": "r²SCAN+rVV10", "starting_structure": "a calculated one from the Alexandria database"}, "values": {"plasma_frequency_eV": 2.96, "rms_fermi_velocity_1e5_m_per_s": 3.69, "resistivity_times_mean_free_path_1e-16_ohm_m2": 21.8, "lowest_plasma_frequency_eV": 2.92, "highest_plasma_frequency_eV": 3.0, "resistivity_times_mean_free_path_along_best_axis_1e-16_ohm_m2": 21.3, "resistivity_times_mean_free_path_along_worst_axis_1e-16_ohm_m2": 22.7}, "ground_state": {"method": "r²SCAN+rVV10", "program": "dft", "energy_above_hull_meV_per_atom": 14, "magnetic_order": "none"}, "notes_on_the_results": {"notes": ["The plasma frequency is 3.00 eV along b, 2.97 along c and 2.92 along a, with a root mean square of 2.96.", "The resistivity times λ is 21.3 × 10⁻¹⁶ Ω m² along b, 21.4 along c and 22.7 along a, with a harmonic mean of 21.8."]}, "run_times": {"this_property": ["r²SCAN+rVV10 single point with band energies, 9 runs (10 atoms, 192 k-points): from 10 s (bands at 58 k-points) to 91 s (bands at 2,471 k-points) on 16 vCPUs (AMD EPYC), summing to 4.5 min.", "BoltzTraP2, band interpolation and Boltzmann transport, 5 runs (10 atoms, 6 bands): from 3 s (58 irreducible k-points) to 36 s (2,471 irreducible k-points) on 4 vCPUs (Intel Xeon), summing to 50 s.", "Together these used 76 vCPU-minutes."]}}